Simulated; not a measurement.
{"formula": "Na2CaPbBr6", "space_group": "R3", "property": "Bader charges", "method": {"name": "r²SCAN+rVV10, with Bader's analysis of the density", "program": "our DFT code", "known_error": "In our tests on over 100 crystals, our DFT code's and VASP's mean charges of an element differed by 0.01 e in the median, and by about 0.3 e at most, in perchlorates, where our DFT code's match a calculation with all the electrons."}, "notes": ["A Bader charge is not an oxidation state: in a salt it's usually smaller, and in an alloy it also counts how the atoms share the space.", "Our own script averages the atoms' charges, and gives any maximum of the density on a bond between two like atoms of a non-metal or metalloid to those atoms.", "The values leave out spin–orbit coupling.", "The remaining notes are on the crystal's structure and ground state.", "Without spin–orbit coupling, the gap in r²SCAN+rVV10 of a halide of Tl or Pb is typically about 10% too narrow.", "With spin–orbit coupling a gap in r²SCAN+rVV10 is usually too narrow, so it needn't be nearer the real one than the gap without."], "values": {"mean_charges_e": {"Na": 0.87, "Ca": 1.57, "Pb": 1.23, "Br": -0.76}, "mean_basin_volumes_Å3": {"Na": 9.5, "Ca": 14.0, "Pb": 25.6, "Br": 41.9}}, "structure": {"cell": {"a": 7.377, "c": 19.993}, "sites": [["Na", "3a", 0, 0, 0], ["Na", "3a", 0, 0, 0.496], ["Ca", "3a", 0, 0, 0.691], ["Pb", "3a", 0, 0, 0.1941], ["Br", "9b", 0.0136, 0.7048, 0.5966], ["Br", "9b", 0.0201, 0.3498, 0.7611]], "relaxed_in": "r²SCAN+rVV10", "starting_structure": "a calculated one from the Alexandria database"}, "ground_state": {"method": "r²SCAN+rVV10", "program": "our DFT code", "energy_above_hull_meV_per_atom": 23, "magnetic_order": "none"}, "run_times": {"this_property": ["Our DFT code, r²SCAN+rVV10 single point with Bader charges (10 atoms, 5×5×5 k-mesh): 45 s on 4 vCPUs (Intel Xeon)."]}}